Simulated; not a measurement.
{"reaction": "InH2I → InH2 + I", "what": "Loss of I from dihydridoiodoindium as a radical, in the gas", "about": "Each species is calculated as one uncharged molecule in vacuum, in its lowest form found, whatever its form in a real solid, liquid or vapour. Molecules are chosen to fill series, and some have never been made.", "series": ["Loss of I from MH2I as a radical, in the gas", "Loss of X from InH2X as a radical, in the gas", "Loss of I from InIZ2 as a radical, in the gas", "Loss of I from InIₙH₃₋ₙ as a radical, in the gas"], "method": {"program": "The DFT code, in Gaussian basis sets, with all electrons and scalar relativity (X2C).", "structures": "Shapes, conformers and spins were searched with the learned potential OrbMol-v2. The lowest few of each spin were then relaxed in PBE0-D3(BJ), which also gave the harmonic vibrations. That used x2c-TZVPPall on C and H, and the energies' basis on other atoms.", "energies": "Single points on those structures, each with a search for lower electronic states, in x2c-TZVPPall (quadruple zeta from K on) with added diffuse functions, and with no counterpoise correction. Open shells are unrestricted, and so is a singlet where that lowers it. Each species has the spin that is lowest in ωB97M-V, which is the main method. ωB97M(2) is a double hybrid.", "CCSD(T)": "On restricted Hartree–Fock orbitals, in x2c-TZVPPall, plus MP2's change on going to x2c-QZVPPall with added diffuse functions. Hf to Hg instead have cc-pwCVTZ-PP and cc-pwCVQZ-PP, with core potentials. The valence is correlated, with any shells just under it, and the rest is frozen. It isn't extrapolated to a complete basis.", "thermal_terms": "An ideal gas at 1 bar, of rigid rotors with PBE0-D3(BJ)'s unscaled harmonic vibrations. The entropy of modes under about 100 cm⁻¹ is damped by Grimme's formula. Only one conformer counts, so entropies and free energies of floppy molecules are rough. All the methods share these terms, and the spin–orbit shift.", "charges_and_bond_orders": "Intrinsic charges and spin populations come from the DFT code's own form of intrinsic atomic orbitals, and bond orders are Wiberg–Mayer indices in similar orbitals.", "spin_orbit_coupling": "Its shift is that of self-consistent two-component PBE0, in a triple-zeta basis with spin–orbit core potentials on heavy atoms. A light degenerate radical has its first-order lowering instead, and a free F, Cl or Br atom has its hydride's shift plus that lowering (an atom's from the DFT code's built-in PBE atom)."}, "check_against_measurements": "This reaction counts as unchecked, as the check had too few cases like it. On 36 measured main-group bond enthalpies (nearly all to H, halogens or alkyls, and none of them to Ga or In), ωB97M-V is off by a mean of 10 kJ/mol (3.1%), and passes the marks that were set beforehand.", "check_of_the_search": "Of 139 random reactions that were searched again, with 2.5 times the effort and other random starts, 0 of 263 species and 2 of 32 saddles came out over 4 kJ/mol lower. The largest fall in a barrier was 41 kJ/mol (13%). The reaction enthalpies moved by a mean of 0.1 kJ/mol (0.04%). That leaves out 1 whose repeat hadn't ended.", "products_less_reactants": {"enthalpy_at_298_K_kJ_per_mol": {"ωB97M-V": 289.6, "PBE0-D3(BJ)": 296.4, "r²SCAN-D4": 292.6, "ωB97M(2)": 301.4, "CCSD(T)": 298.1}, "agreement": "The 5 values agree on its sign. They span 12 kJ/mol, or 4% of ωB97M-V's.", "its_parts_kJ_per_mol": {"ωB97M-V electronic energy": 326.4, "spin–orbit shift": -31.3, "PBE0-D3(BJ) zero-point energy": -8.8, "heating to 298 K": 3.3}, "PBE0-D3(BJ)_entropy_at_298_K_J_per_mol_K": 120, "ωB97M-V_Gibbs_energy_at_1_bar_kJ_per_mol": {"298 K": 254, "500 K": 230, "700 K": 206}, "D3(BJ)_dispersion's_part_of_PBE0's_value_kJ_per_mol": 4.4}, "the_broken_bond_in_PBE0-D3(BJ)": {"ligand": "I", "distances_Å": {"In–I": 2.674}, "bond_order": 1.07, "relaxed_force_constant_N_per_m": 140, "ligand's_intrinsic_charge_e": -0.25, "ligand's_Bader_charge_e": -0.49, "electronic_energy_to_part_the_unrelaxed_fragments_kJ_per_mol": 337, "their_relaxation_afterwards_kJ_per_mol": {"the rest": -6, "the ligand": 0}}, "ceilings_on_the_rate": {"method": "A rough ceiling, as no path was searched: the equilibrium constant, times the rate at which the two products would rejoin if every collision of hard spheres 5 Å across did so, and at most kT/h. A barrier to rejoining, a change of spin or the need to line up makes the real rate lower, perhaps by powers of ten. It's the forward rate alone, in the high-pressure limit, so a small molecule at a reactor's pressure can be far slower, and a surface far faster. The rates aren't checked against measurements, and an error of 10 kJ/mol changes one 8-fold at 300 °C. The methods share their entropies, whose error can be tenfold too, and isn't in the spread.", "200 °C": {"log10_of_the_rate_per_s": {"ωB97M-V": -16.0, "PBE0-D3(BJ)": -16.8, "r²SCAN-D4": -16.4, "ωB97M(2)": -17.3, "CCSD(T)": -17.0}, "spread_across_methods_in_powers_of_ten": 1.3, "in_ωB97M-V": {"set_by": "the products' parting", "ΔH_kJ_per_mol": 290, "log10_of_the_prefactor_of_exp(−ΔH/RT)_per_s": 16.0}}, "300 °C": {"log10_of_the_rate_per_s": {"ωB97M-V": -10.5, "PBE0-D3(BJ)": -11.1, "r²SCAN-D4": -10.8, "ωB97M(2)": -11.6, "CCSD(T)": -11.3}, "spread_across_methods_in_powers_of_ten": 1.1, "in_ωB97M-V": {"set_by": "the products' parting", "ΔH_kJ_per_mol": 289, "log10_of_the_prefactor_of_exp(−ΔH/RT)_per_s": 15.9}}, "400 °C": {"log10_of_the_rate_per_s": {"ωB97M-V": -6.6, "PBE0-D3(BJ)": -7.1, "r²SCAN-D4": -6.8, "ωB97M(2)": -7.5, "CCSD(T)": -7.3}, "spread_across_methods_in_powers_of_ten": 0.9, "in_ωB97M-V": {"set_by": "the products' parting", "ΔH_kJ_per_mol": 289, "log10_of_the_prefactor_of_exp(−ΔH/RT)_per_s": 15.9}}}, "species": [{"species": "InH2I", "name": "dihydridoiodoindium", "formula": "H2IIn", "spin": "singlet", "starts_relaxed": {"by the learned potential": 16, "by DFT, until clearly higher": 3}, "in_PBE0-D3(BJ)": {"bonds_to_the_centre": [{"ligand": "H", "count": 2, "distances_Å": {"In–H": 1.709}, "bond_order": 0.91, "relaxed_force_constant_N_per_m": 199, "ligand's_intrinsic_charge_e": -0.17}, {"ligand": "I", "count": 1, "distances_Å": {"In–I": 2.674}, "bond_order": 1.07, "relaxed_force_constant_N_per_m": 140, "ligand's_intrinsic_charge_e": -0.25}], "angles_degrees": {"H–In–H": [132], "H–In–I": [114]}, "centre's_charge_e": {"intrinsic": 0.58, "Bader": 1.13}, "dipole_moment_D": 2.31, "highest_filled_level_eV": -7.32, "orbital_gap_eV": 5.22, "zero_point_energy_kJ_per_mol": 32.2, "entropy_at_298_K_J_per_mol_K": 295, "strongest_harmonic_infrared_bands_[cm⁻¹,km/mol]": [[199, 25], [522, 76], [567, 241], [1853, 91], [1864, 213]], "atoms_Å": "In 0.000 0.000 0.000; H 0.424 -1.181 -1.161; H -0.076 1.706 -0.072; I -0.674 -1.014 2.381"}}, {"species": "InH2", "name": "indium dihydride", "formula": "H2In", "spin": "doublet", "⟨S²⟩_in_ωB97M-V": 0.753, "starts_relaxed": {"by the learned potential": 8, "by DFT, until clearly higher": 3}, "in_PBE0-D3(BJ)": {"bonds_to_the_centre": [{"ligand": "H", "count": 2, "distances_Å": {"In–H": 1.758}, "bond_order": 0.94, "relaxed_force_constant_N_per_m": 160, "ligand's_intrinsic_charge_e": -0.17}], "angles_degrees": {"H–In–H": [121]}, "centre's_charge_e": {"intrinsic": 0.35, "Bader": 0.72}, "centre's_intrinsic_spin_population": 0.8, "dipole_moment_D": 0.42, "highest_filled_level_eV": -5.42, "orbital_gap_eV": 2.86, "zero_point_energy_kJ_per_mol": 23.4, "entropy_at_298_K_J_per_mol_K": 234, "strongest_harmonic_infrared_bands_[cm⁻¹,km/mol]": [[605, 144], [1625, 130], [1686, 473]], "atoms_Å": "In 0.000 0.000 0.000; H 0.752 0.451 -1.524; H 0.871 -0.969 1.181"}}, {"species": "I", "name": "iodine atom", "formula": "I", "smiles": "[I]", "spin": "doublet", "⟨S²⟩_in_ωB97M-V": 0.753}], "run_times": ["search over shapes, conformers and spins, with the learned potential OrbMol-v2, 2 runs (3 to 4 atoms): 9 to 12 s each on 4 vCPUs (AMD EPYC).", "PBE0-D3(BJ) relaxations and vibrations, in the DFT code, 3 runs (1 to 4 atoms): 6 to 138 s each on 4 vCPUs (AMD EPYC).", "single points in four functionals, with PBE0's charges and bond orders, in the DFT code, 3 runs (1 to 4 atoms): 7 to 49 s each on 4 vCPUs (AMD EPYC).", "PBE0 single points without and with spin–orbit coupling, in the DFT code, 3 runs (1 to 4 atoms): 4 to 9 s each on 4 vCPUs (AMD EPYC).", "CCSD(T) in a triple-zeta basis, and MP2 in a quadruple-zeta one, in the DFT code (4 atoms): 15 s on 8 vCPUs (AMD EPYC).", "CCSD(T) in a triple-zeta basis, and MP2 in a quadruple-zeta one, in the DFT code, 2 runs (1 to 3 atoms): 5 to 17 s each on 4 vCPUs (AMD EPYC).", "PBE0-D3(BJ) single points of the two unrelaxed fragments, in the DFT code (3 atoms): 6 s on 4 vCPUs (AMD EPYC)."]}